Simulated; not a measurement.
{"formula": "Sc6SnAs3P2", "space_group": "C2/m", "property": "Bader charges", "method": {"name": "r²SCAN, with Bader's analysis of the density", "program": "our DFT code", "known_error": "In our tests on over 100 crystals, our DFT code's and VASP's mean charges of an element differed by 0.01 e in the median, and by about 0.3 e at most, in perchlorates, where our DFT code's match a calculation with all the electrons."}, "notes": ["Sites are numbered by element in the order of the structure's list, and are given only where an element's atoms differ by 0.05 e or more.", "A Bader charge is not an oxidation state: in a salt it's usually smaller, and in an alloy it also counts how the atoms share the space.", "Our own script averages the atoms' charges, and gives any maximum of the density on a bond between two like atoms of a non-metal or metalloid to those atoms.", "Electrons between the atoms, as in an electride, count as an atom's unless the density has a maximum there.", "The values leave out spin–orbit coupling."], "structure": {"cell": {"a": 16.845, "b": 3.84, "c": 7.858, "beta": 102.16}, "sites": [["Sc", "4i", 0.1699, 0, 0.5812], ["Sc", "4i", 0.1754, 0, 0.0985], ["Sc", "4i", 0.4946, 0, 0.728], ["Sn", "2a", 0, 0, 0], ["As", "2c", 0, 0, 0.5], ["As", "4i", 0.337, 0, 0.1657], ["P", "4i", 0.3311, 0, 0.6617]], "relaxed_in": "r²SCAN", "starting_structure": "a calculated one from the Alexandria database"}, "values": {"mean_charges_e": {"Sc": 1.65, "Sn": -1.31, "As": -1.67, "P": -1.78}, "charges_of_unlike_sites_e": {"Sc1": 1.7, "Sc2": 1.65, "Sc3": 1.58}, "mean_basin_volumes_Å3": {"Sc": 11.2, "Sn": 33.5, "As": 30.1, "P": 28.8}}, "ground_state": {"method": "r²SCAN", "program": "our DFT code", "energy_above_hull_meV_per_atom": 77, "magnetic_order": "none"}, "run_times": {"this_property": ["Our DFT code, r²SCAN single point with Bader charges (12 atoms, 392 k-points): 12 s on 16 vCPUs (AMD EPYC)."]}}